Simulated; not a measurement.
{"formula": "Ba2Y2O5", "space_group": "C2/m", "property": "self-trapping of a carrier as a small polaron", "of": {"carrier": "electron"}, "method": {"name": "r²SCAN supercell at one k-point, searched from several distortions in PBEsol, with the carrier's self-interaction avoided by taking its energy from an orbital of the distorted, neutral cell and its forces from a run with a twentieth of it", "program": "VASP 6.6.1, with our DFT code for the permittivities", "known_error": "In 34 cases in oxides and halides, of which only three were free holes, it agreed with measurement on whether a carrier traps itself."}, "notes": ["A starting distortion around a single atom was calculated for Ba and Y, and for no other element.", "Only a few of the crystal's bonds and sites were distorted, so a trap elsewhere isn't ruled out.", "The remaining notes are on the crystal's structure and ground state.", "The gap in r²SCAN is typically 20 to 30% too narrow, by our tests."], "caution": "The crystal's structure or ground state is in some doubt; see the notes after the results.", "structure": {"cell": {"a": 12.346, "b": 4.299, "c": 7.082, "beta": 123.71}, "sites": [["Ba", "4i", 0.3702, 0, 0.0214], ["Y", "4i", 0.1125, 0, 0.4132], ["O", "2a", 0, 0, 0], ["O", "4i", 0.1133, 0, 0.7265], ["O", "4i", 0.3442, 0, 0.6188]], "relaxed_in": "r²SCAN", "starting_structure": "a calculated one from the Alexandria database"}, "values": {"trapping_energy_eV": 0.0}, "ground_state": {"method": "r²SCAN", "program": "our DFT code", "energy_above_hull_meV_per_atom": 56, "magnetic_order": "none"}, "notes_on_the_results": {"notes": ["The supercell has 72 atoms, and its images lie 11.1 Å apart. In that cell, at one mean-value k-point, away from Γ, VASP relaxed three starting distortions with PBEsol, in which none bound the electron, and then the likeliest of them with r²SCAN. In r²SCAN, at that k-point, the undistorted cell's lowest empty orbital is 68% on Ba, 24% on Y and 8% on O, counting only what lies within spheres about the atoms, which would miss much of it if it is s-like.", "No self-trapped electron was found. From the likeliest starting structure it spread too far to count as localised in both functionals, even when the forces that it exerts on the atoms were artificially increased. So the trapping energy is given as 0. A large polaron, wider than the cell, isn't ruled out.", "The remaining notes are on the crystal's structure and ground state.", "Another structure of this formula, one built by analogy in space group Pbam, lies 5 meV per atom below the crystal."]}, "run_times": {"this_property": ["Our DFT code, r²SCAN single point (9 atoms, 72 k-points): 7 s on 4 vCPUs (Intel Xeon Platinum 8488C).", "Our DFT code, r²SCAN DFPT Γ-point phonons, permittivity and Born charges with their ground state (9 atoms, 72 k-points, further k-points of its own for the field's response): 19 s on 16 vCPUs (AMD EPYC).", "pydefect, finite-size charge corrections: 2 s on 4 vCPUs (Intel Xeon)."]}}